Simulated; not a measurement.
{"formula": "Ba3Nb6Si4O26", "space_group": "P-62m", "property": "orbital make-up of the electronic states", "method": {"name": "r²SCAN, with Löwdin's projections of the states", "program": "our DFT code", "known_error": "In our tests on 61 crystals, our DFT code and VASP agreed within 0.05 eV on a centre and 1 point on a share nine times in ten, but another choice of orbitals often changes a share by 10 to 60% of itself, and typically moves a centre by 0.1 eV, or by 0.3 for an early metal's d and 0.7 for a metal's p."}, "notes": ["Our DFT code projects the states on free atoms' orbitals, made orthogonal by Löwdin's method, and our own script averages over energy, so counts and shares are approximate.", "A shell's centre is the mean energy of the middle 80% of its filled states, over all its element's atoms, and its marks are the means around their 10% and 90% points. Its count includes its share of the bonds, so a formally empty shell has one too.", "What a shell has below the lowest energy that is counted, as in the 2s bands of N, O and F, is left out, so its count can be short.", "Energies are from the valence-band top, and states are counted down to −12 eV, or −17 for Ba 5p. A shell may have gaps between its marks, so its centre is a mean and needn't be a level. Weight in a distant band can pull a mark far out, and the centre too.", "The shares of the highest filled and the lowest empty state are means over any states that are degenerate with them. Those within 0.3 eV can differ, since a flatter band nearby can outweigh that state.", "The rest of the states lies in shells that aren't named, such as most elements' outer s, or in no orbital, as between the atoms. Most metals' empty p shells aren't projected on, so their neighbours' counts and shares take in part of that weight.", "The empty d shell of Ba is projected on for the shares, and not for the counts.", "The d shell of Ba is wide enough to take in part of the neighbours' states, so its weight in the filled states can be too high.", "These states are calculated without spin–orbit coupling, which would split Ba 5p.", "The remaining notes are on the crystal's structure and ground state.", "The gap in r²SCAN is typically 20 to 30% too narrow, by our tests."], "structure": {"cell": {"a": 9.05, "c": 7.713}, "sites": [["Ba", "3f", 0.3978, 0, 0], ["Nb", "6i", 0.7619, 0, 0.2565], ["Si", "4h", "1/3", "2/3", 0.2924], ["O", "2d", "1/3", "2/3", 0.5], ["O", "3f", 0.7746, 0, 0], ["O", "3g", 0.7156, 0, 0.5], ["O", "6i", 0.1772, 0, 0.2703], ["O", "12l", 0.1837, 0.696, 0.2138]], "relaxed_in": "r²SCAN", "starting_structure": "a measured one from the Crystallography Open Database"}, "values": {"filled_shells": {"Ba 5p": {"electrons_per_atom": 5.9, "centre_eV": -10.29, "lower_mark_eV": -10.4, "upper_mark_eV": -9.3}, "Nb 4d": {"electrons_per_atom": 2.5, "centre_eV": -3.56, "lower_mark_eV": -5.4, "upper_mark_eV": -1.7}, "Si 3p": {"electrons_per_atom": 0.9, "centre_eV": -4.28, "lower_mark_eV": -6.6, "upper_mark_eV": -1.9}, "O 2p": {"electrons_per_atom": 5.0, "centre_eV": -2.31, "lower_mark_eV": -5.1, "upper_mark_eV": -0.5}}, "shares_within_0.3_eV_of_the_valence_band_top_percent": {"O 2p": 97, "Nb 4d": 1, "the rest": 1}, "shares_within_0.3_eV_of_the_conduction_band_bottom_percent": {"Nb 4d": 89, "O 2p": 9, "Si 3p": 1, "the rest": 2}, "shares_of_the_highest_filled_state_percent": {"O 2p": 98, "Nb 4d": 1, "the rest": 1}, "shares_of_the_lowest_empty_state_percent": {"Nb 4d": 91, "O 2p": 7, "the rest": 1}}, "ground_state": {"method": "r²SCAN", "program": "our DFT code", "energy_above_hull_meV_per_atom": 0, "magnetic_order": "none"}, "notes_on_the_results": {"notes": ["The highest energy at which Ba 5p holds most of the states is −10.16 eV, and the next band begins 2.10 eV above that."]}, "run_times": {"this_property": ["Our DFT code, r²SCAN single point with density of states, 2 runs (39 atoms, 4×4×4 k-mesh, 392-point k-mesh for the density of states): 91 to 99 s each on 16 vCPUs (AMD EPYC).", "Of these, the runs added for the analysis of the shells (methods run: r²SCAN) used 26 vCPU-minutes.", "Of these, the runs added for the analysis of the band edges (methods run: r²SCAN) used 24 vCPU-minutes.", "A calculation may also rest on runs that weren't added for it."]}}